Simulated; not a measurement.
{"formula": "Cu8ZnIn2", "space_group": "Immm", "property": "plasma frequency and Fermi velocity", "method": {"name": "r²SCAN", "program": "The DFT code and BoltzTraP2 26.3.1", "known_error": "In our tests on 28 metals, its plasma frequencies missed the measured ones by 13% in the median and were mostly too high, most of all in the magnets Fe and FeSn, at 1.7 and 2.6 times the measured."}, "notes": ["BoltzTraP2 interpolated the bands from 13202 irreducible k-points. The sums over the Fermi surface are at 300 K, without spin–orbit coupling. The plasma frequency is Drude's, unscreened. All electrons are taken to have one mean free path λ, which isn't calculated. Correlations that make electrons heavier are left out."], "values": {"plasma_frequency_eV": 7.4, "rms_fermi_velocity_1e5_m_per_s": 10.1, "resistivity_times_mean_free_path_1e-16_ohm_m2": 9.4, "lowest_plasma_frequency_eV": 6.58, "highest_plasma_frequency_eV": 7.87, "resistivity_times_mean_free_path_along_best_axis_1e-16_ohm_m2": 8.73, "resistivity_times_mean_free_path_along_worst_axis_1e-16_ohm_m2": 10.9}, "structure": {"cell": {"a": 3.478, "b": 7.987, "c": 10.92}, "sites": [["Cu", "4g", 0, 0.2237, 0], ["Cu", "4i", 0, 0, 0.1714], ["Cu", "8l", 0, 0.2644, 0.3314], ["Zn", "2b", 0, 0.5, 0.5], ["In", "4j", 0.5, 0, 0.3622]], "relaxed_in": "r²SCAN", "starting_structure": "a calculated one from the Alexandria database"}, "ground_state": {"method": "r²SCAN", "program": "dft", "energy_above_hull_meV_per_atom": 38, "magnetic_order": "none"}, "notes_on_the_results": {"notes": ["The plasma frequency is 7.87 eV along b, 7.67 along a and 6.58 along c, with a root mean square of 7.40. On their own k-mesh, these sums have 0.28 states per eV and atom at the Fermi level.", "The resistivity times λ is 8.73 × 10⁻¹⁶ Ω m² along b, 8.88 along a and 10.9 along c, with a harmonic mean of 9.40."]}, "run_times": {"this_property": ["r²SCAN single point with band energies, 32 runs (11 atoms, 288 k-points): from 10 s (bands at 244 k-points) to 55 s (bands at 825 k-points) on 16 vCPUs, summing to 14 min.", "BoltzTraP2, band interpolation and Boltzmann transport, 4 runs (11 atoms, 6 bands): from 10 s (98 irreducible k-points) to 30 s (1,642 irreducible k-points) on 4 vCPUs (AMD EPYC), summing to 62 s.", "BoltzTraP2, band interpolation and Boltzmann transport, 2 runs (11 atoms, 6 bands): 1.8 min (4,780 irreducible k-points) and 12 min (13,202 irreducible k-points) on 32 vCPUs (AMD EPYC).", "Together these used 11 vCPU-hours."]}}